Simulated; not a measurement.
{"formula": "Tl2UGeS4", "space_group": "P2/m", "property": "electric field gradients and quadrupole couplings", "method": {"name": "r²SCAN+rVV10", "program": "dft", "known_error": "In our tests on 74 crystals, none a known magnet or with a U, 83 quadrupole couplings lay typically 10% from the measured ones, but small ones can be far off, and in four salts with nearly degenerate d orbitals Fe's Mössbauer splittings were mostly 1.6 to 3 times too large."}, "notes": ["The gradients are for atoms at rest. Vzz is the tensor's principal value of largest size. A coupling is the size of eQVzz/h, for the isotope's tabulated quadrupole moment Q (Stone, IAEA, INDC(NDS)-0833, 2021). A site's number counts its element's sites in the structure's order.", "Spin–orbit coupling is left out, which can move the gradients at and beside Tl and U. In our tests it moved some heavy elements' by next to nothing, and Bi's in Bi₂Se₃ by over half.", "We haven't compared a gradient at Tl1 and Tl2 with measurement, so the known error doesn't cover it.", "The gradients are those of the magnetic state, whose order, uneven filling of the orbitals or slight distortion can give a site a gradient or an asymmetry that the structure's symmetry forbids. Where it makes a site's atoms differ, the largest is given. An NQR line leaves out the hyperfine field of that order, which would split it.", "The remaining notes are on the crystal's structure and ground state.", "A partly filled 5f shell has several states in r²SCAN, and a calculation can end in one that is up to 0.1 eV per atom above the lowest, with another gap and another ranking of the magnetic orders.", "The ground state's moments on uranium are the spins alone, without the orbital moments that spin–orbit coupling brings. The real moments on uranium, and their order, may be quite different, or they may vanish.", "r²SCAN puts the filled 5f levels of uranium too high and the empty ones too low, so the real gap may be much wider than r²SCAN's. The ground state leaves out spin–orbit coupling, which may narrow or close its gap.", "r²SCAN+rVV10 can choose the wrong magnetic order, or give one to a crystal that really has none."], "caution": "The crystal's structure or ground state is in some doubt; see the notes after the results.", "structure": {"cell": {"a": 6.888, "b": 4.029, "c": 7.647, "beta": 107.22}, "sites": [["Tl", "1a", 0, 0, 0], ["Tl", "1e", 0.5, 0.5, 0], ["U", "1f", 0, 0.5, 0.5], ["Ge", "1g", 0.5, 0, 0.5], ["S", "2m", 0.2327, 0, 0.6979], ["S", "2n", 0.2617, 0.5, 0.3053]], "relaxed_in": "r²SCAN+rVV10", "starting_structure": "a calculated one from the Alexandria database"}, "values": {"sites": {"Tl1": {"Vzz_1e21_V_per_m2": -7.92, "asymmetry": 0.27}, "Tl2": {"Vzz_1e21_V_per_m2": -7.1, "asymmetry": 0.1}, "U": {"Vzz_1e21_V_per_m2": null}, "Ge": {"Vzz_1e21_V_per_m2": 1.39, "asymmetry": 0.57, "isotope": "73Ge", "quadrupole_coupling_size_MHz": 6.61, "highest_NQR_line_MHz": 1.07}, "S1": {"Vzz_1e21_V_per_m2": 4.3, "asymmetry": 0.53, "Vzz_axis": "towards a neighbouring Ge", "isotope": "33S", "quadrupole_coupling_size_MHz": 7.21, "highest_NQR_line_MHz": 3.77}, "S2": {"Vzz_1e21_V_per_m2": -4.55, "asymmetry": 0.15, "Vzz_axis": "towards a neighbouring U", "isotope": "33S", "quadrupole_coupling_size_MHz": 7.64, "highest_NQR_line_MHz": 3.83}}}, "ground_state": {"method": "r²SCAN+rVV10", "program": "dft", "energy_above_hull_meV_per_atom": 58, "magnetic_order": "antiferromagnetic", "kind_of_order_is_decided_in_this_method": false}, "notes_on_the_results": {"notes": ["In 10²¹ V/m², Vzz comes out as +18.6 (asymmetry 0.48) at U. That isn't given as a value, since the f shell may be partly filled, and this calculation can't be relied on for which of its orbitals are filled.", "By Löwdin's projections, S1's p orbital along the axis of Vzz holds 1.46 electrons, and the two across it 1.53 each on average; S2's p orbital along the axis of Vzz holds 1.54 electrons, and the two across it 1.49 each on average. These counts move charge from anions to cations, so they compare only between sites with like neighbours, and to about 0.03 electron. In our tests an imbalance of under 0.2 electron followed the gradient poorly.", "The remaining notes are on the crystal's structure and ground state.", "The magnetic order is undecided, since the lowest states are too close to rank with confidence.", "The gap depends on the order: in r²SCAN+rVV10 and on the same k-points, another state, with a net moment of 2.0 μB per formula unit, has a gap that is 0.06 eV narrower."]}, "run_times": {"this_property": ["r²SCAN+rVV10 single point with electric field gradients (16 atoms, 100 k-points, spin-polarised): 58 s on 16 vCPUs (Intel Xeon).", "r²SCAN+rVV10 single point (16 atoms, 100 k-points, spin-polarised): 45 s on 16 vCPUs (Intel Xeon).", "Together these used 27 vCPU-minutes."]}}